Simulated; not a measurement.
{"formula": "Sc4Pd2AgZn", "space_group": "R-3m", "property": "relaxed structure and formation energy", "method": {"name": "r²SCAN", "program": "dft", "known_error": "On alloys and other crystals with few anions or none in our tests, it missed measured formation enthalpies by 0.05 eV per atom and volumes by 1.5% on average. Its competing phases and elements may have used any of our builds. Put on one zero, their energies agreed within 0.13 meV per atom in nine of ten, but about one magnetic run in fifty ended in another state."}, "notes": ["A learned potential took the relaxation's first steps, and DFT finished it. No distortion of lower symmetry was looked for, except any that an order of spins or orbitals brings, so the crystal may be unstable against one.", "The hull is built from a list of measured and predicted phases of these elements, in the same method. Most of those were relaxed by a learned potential and then loosely by DFT, which in a few left the potential's cell as it was.", "In our tests the cohesive energies of 22 transition metals missed by 0.4 eV per atom on average, and a compound carries its elements' errors in proportion.", "The states at the Fermi level are averaged over about 0.1 eV.", "A label such as Sc1 counts that element's sites, in the structure's order.", "The formation energy is relative to hcp Sc (ferromagnetic in r²SCAN, unlike the real metal; the moments lower that metal by about 40 meV per Sc atom), fcc Pd (ferromagnetic in r²SCAN, unlike the real metal; the moments lower that metal by about 10 meV per Pd atom), fcc Ag and hcp Zn.", "Our list of phases has no other structure of this formula, so none was compared."], "values": {"formation_energy_eV_per_atom": -0.61, "energy_above_hull_meV_per_atom": 15, "cohesive_energy_eV_per_atom": 4.19, "band_gap_eV": 0.0, "states_at_fermi_level_per_eV_per_atom": 0.63, "unenhanced_sommerfeld_coefficient_mJ_per_K2_per_mol_of_atoms": 1.49, "density_g_per_cm3": 6.35, "volume_Å3_per_atom": 18.51, "magnetic_order": "none", "dimensions_of_bonding": 3, "is_polar": false, "nearest_neighbours_Å": {"Sc–Pd": 2.82, "Sc–Zn": 2.86, "Sc–Ag": 2.9}, "neighbours": {"Sc1": "4 Pd (1 at 2.82 and 3 at 2.88 Å), 3 Zn at 2.88 Å, 1 Ag at 2.92 Å and 6 Sc (3 at 3.30 and 3 at 3.33 Å)", "Sc2": "1 Zn at 2.86 Å, 4 Pd (3 at 2.89 and 1 at 2.96 Å), 3 Ag at 2.90 Å and 6 Sc (3 at 3.33 and 3 at 3.37 Å)", "Pd": "8 Sc at 2.82 to 2.96 Å, 3 Zn at 3.31 Å and 3 Ag at 3.36 Å", "Ag": "8 Sc (6 at 2.90 and 2 at 2.92 Å) and 6 Pd at 3.36 Å", "Zn": "8 Sc (2 at 2.86 and 6 at 2.88 Å) and 6 Pd at 3.31 Å"}, "lowest_mixture_of_other_formulas": [{"formula": "Sc3Pd2Zn", "space_group": "P4/mmm", "share_of_atoms": 0.5, "formation_energy_eV_per_atom": -0.746, "structure_is_from": "OQMD"}, {"formula": "Sc3Pd2Ag", "space_group": "P4/mmm", "share_of_atoms": 0.25, "formation_energy_eV_per_atom": -0.695, "structure_is_by_analogy": true}, {"formula": "Sc3Ag2Zn", "space_group": "P4/mmm", "share_of_atoms": 0.25, "formation_energy_eV_per_atom": -0.315, "structure_is_from": "Alexandria"}], "energy_above_that_mixture_meV_per_atom": 15}, "structure": {"cell": {"a": 4.71, "c": 23.123}, "sites": [["Sc", "6c", 0, 0, 0.1261], ["Sc", "6c", 0, 0, 0.3764], ["Pd", "6c", 0, 0, 0.2482], ["Ag", "3a", 0, 0, 0], ["Zn", "3b", 0, 0, 0.5]], "relaxed_in": "r²SCAN", "before_relaxation": {"source": "a calculated one from the Alexandria database", "space_group": "R-3m", "cell": {"a": 4.731, "c": 23.282}, "sites": [["Sc", "6c", 0, 0, 0.126], ["Sc", "6c", 0, 0, 0.3763], ["Pd", "6c", 0, 0, 0.2479], ["Ag", "3a", 0, 0, 0], ["Zn", "3b", 0, 0, 0.5]]}}, "notes_on_the_results": {"notes": ["No lower state came from starting with parallel or opposed spins."]}, "run_times": {"relaxation_and_ground_state": ["The learned potential PET-MAD, first guess at the structure, which DFT may not use (8 atoms): 13 s on 4 vCPUs (AMD EPYC).", "r²SCAN single point, 11 runs: from 9 s (8 atoms, 64 k-points, spin-polarised) to 32 s (16 atoms, 128 k-points, spin-polarised, light settings) on 4 vCPUs (AMD EPYC), summing to 3.3 min.", "r²SCAN relaxation (8 atoms, 256 k-points, 4 steps): 17 s on 4 vCPUs (AMD EPYC).", "r²SCAN single point with band energies (8 atoms, 338 k-points, bands at 154 k-points): 8 s on 16 vCPUs (AMD EPYC).", "Together these used 17 vCPU-minutes."]}}